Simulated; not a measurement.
{"formula": "La3N2Br3", "space_group": "Cmcm", "property": "refractive index and optical absorption", "method": {"name": "r²SCAN+rVV10 by independent particles, moved to HSE06's gap, without excitons, local fields, phonons or spin–orbit coupling", "program": "dft", "known_error": "In our tests on 54 crystals with direct gaps over 1.2 eV, it missed the refractive index measured below the gap by 3% on average, while Abbe numbers were about a quarter too high, and absorption near the edge was often only half the measured."}, "notes": ["r²SCAN+rVV10 misplaces the f levels of La, so the transitions from or to them are unreliable.", "The onsets share the error of HSE06's gap. In our tests on 150 semiconductors to which it gave 1 to 4 eV, HSE06 missed the measured gap by 0.3 eV on average, and was up to about 1 eV too narrow in ionic ones.", "Coordinates of k are in the reciprocal axes of the conventional cell.", "The remaining notes are on the crystal's structure and ground state.", "The gap in r²SCAN+rVV10 is typically 20 to 30% too narrow, by our tests."], "caution": "The crystal's structure or ground state is in some doubt; see the notes after the results.", "structure": {"cell": {"a": 4.026, "b": 14.054, "c": 13.855}, "sites": [["La", "4c", 0, 0.2105, 0.25], ["La", "8f", 0, 0.1514, 0.5354], ["N", "8f", 0, 0.2656, 0.0873], ["Br", "4c", 0, 0.8721, 0.25], ["Br", "8f", 0, 0.4441, 0.6211]], "relaxed_in": "r²SCAN+rVV10", "starting_structure": "a calculated one from the Alexandria database"}, "values": {"refractive_index_at_long_wavelengths": 2.29, "electronic_permittivity": 5.23, "refractive_index_at_589_nm": 2.4, "refractive_index_at_589_nm_by_polarisation": {"along a": 2.37, "along b": 2.33, "along c": 2.49}, "birefringence_at_long_wavelengths": 0.136, "birefringence_at_589_nm": 0.167, "abbe_number": null, "onset_of_direct_absorption_at_1_per_μm_eV": 2.6, "onset_above_band_gap_eV": 0.46, "onset_of_direct_absorption_at_10_per_μm_eV": 3.91, "direct_absorption_at_589_nm_per_μm": 0, "efficiency_of_an_ideal_solar_cell_0.5_μm_thick_by_direct_absorption_percent": 6.6}, "ground_state": {"method": "r²SCAN+rVV10", "program": "dft", "energy_above_hull_meV_per_atom": 78, "magnetic_order": "none"}, "notes_on_the_results": {"notes": ["Every transition is moved up by 0.63 eV, which makes the least direct gap 2.50 eV, as in HSE06. The band gap in HSE06 is 2.13 eV, and without phonons nothing is absorbed between the two.", "The transition across r²SCAN+rVV10's least direct gap, at the zone-boundary point k = (0, 1, 0), is forbidden or nearly so: its Kane energy 2|p|²/m is under 0.01 eV. The first transition at that point whose mean Kane energy is 1 eV or more lies 2.24 eV higher.", "Some polarisation reaches 1 per μm at 2.55 eV, and at 3.05 eV all of them do, a spread of 0.50 eV. By axis, it is first reached at 3.05 eV along a, 2.74 eV along b and 2.55 eV along c. In between, the strongest absorption falls back to 1.3 per μm, at 3.04 eV.", "Up to 10 eV, the mean ε₂, smoothed by 0.1 eV, has peaks of 6.0 at 5.6 eV and 6.6 at 8.1 eV.", "The mean index rises by 0.1244 from 656 to 486 nm, for an Abbe number of 11.2, which doesn't count, since the crystal absorbs at or near those wavelengths.", "Sunlight (AM1.5G) offers 11.8 mA/cm² above the band gap of 2.13 eV, of which a film 500 nm thick on a mirror, with no reflection at its front, absorbs 4.0 by direct transitions. With only the radiative loss of a perfect absorber with that gap, a film's efficiency would be 6.6%. With so indirect a gap a real film also absorbs with a phonon's help, as silicon does, and could be far more efficient.", "The remaining notes are on the crystal's structure and ground state.", "The crystal's strongest bonds, judged by their lengths, formed layers before its relaxation, and now form a three-dimensional network.", "The crystal lies 78 meV per atom above another structure of this formula, one from our own calculations in space group Cmcm too but with its atoms arranged differently."]}, "run_times": {"this_property": ["HSE06 single point with band energies (16 atoms, 24 k-points, bands at 3 k-points): 16 s on 16 vCPUs (AMD EPYC).", "r²SCAN+rVV10 single point with independent-particle optics (16 atoms, 48 k-points, 24-point k-mesh for the optics, 208 bands, k·p interpolation between the k-points): 88 s on 4 vCPUs (AMD EPYC).", "r²SCAN+rVV10 single point with independent-particle optics (16 atoms, 48 k-points, 1 k-point for the optics, 100 empty bands): 40 s on 4 vCPUs (AMD EPYC).", "Together these used 13 vCPU-minutes."]}}